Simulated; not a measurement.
{"formula": "HfV2O7", "space_group": "Pa-3", "property": "Seebeck coefficient against doping and temperature", "of": {"carriers": "electrons"}, "method": {"name": "Boltzmann equation at a constant relaxation time, on HSE06's bands with spin–orbit coupling, as our own script fitted them to its levels and r²SCAN's", "program": "The DFT code and BoltzTraP2 26.3.1", "known_error": "In our only tests with gaps over 1 eV in r²SCAN, on three oxides and TiCoSb, whose gaps reach 2.2 eV, it fell short of all 14 measured coefficients, typically by a third. Our checks add no k-points between the lines that a note describes, so a value can occasionally be off by several times what they show, above all where many bands cross near an edge, as in a supercell."}, "notes": ["Each mass is that of one parabolic band with as many electrons and the same conductivity or Seebeck coefficient.", "While one sign of carrier conducts, the coefficient depends on how the relaxation time changes with energy, and not on its length. The second set of values has scattering in proportion to the density of states, which in doped crystals missed measurements by more, nearly always falling short, and sometimes had the wrong sign.", "The highest power factor is sought among the dopings of 10¹⁷ to 10²¹ per cm³ that give the coefficient the carriers' own sign, and leave the Fermi level within 0.5 eV of the gap.", "Doping only moves the Fermi level in the static crystal's bands, which is crude at 10²¹ per cm³. Phonon drag and polarons are left out, and whether the crystal can be so doped or so heated isn't calculated.", "The remaining notes are on the crystal's structure and ground state.", "In our tests on thirteen oxides of pentavalent V, the gap in r²SCAN was from 13% narrower than the measured one to 30% wider, and more often wider."], "structure": {"cell": {"a": 8.874}, "sites": [["Hf", "4a", 0, 0, 0], ["V", "8c", 0.3854, 0.3854, 0.3854], ["O", "4b", 0.5, 0.5, 0.5], ["O", "24d", 0.0634, 0.7039, 0.4078]], "relaxed_in": "r²SCAN", "starting_structure": "a calculated one from the Materials Project"}, "values": {"net_doping_per_cm3": [1e+18, 1e+19, 1e+20, 1e+21], "seebeck_coefficient_microvolt_per_K": {"300 K": [-579, -382, -194, -61], "600 K": [-672, -474, -280, -110], "900 K": [-723, -525, -328, -144]}, "seebeck_coefficient_with_scattering_by_density_of_states_microvolt_per_K": {"300 K": [-527, -331, -147, -22], "600 K": [-615, -417, -223, -62], "900 K": [-666, -468, -272, -95]}, "conductivity_over_relaxation_time_1e18_per_ohm_m_s": {"300 K": [0.028, 0.28, 2.8, 23], "600 K": [0.025, 0.25, 2.5, 21], "900 K": [0.022, 0.22, 2.2, 19]}, "fermi_level_above_the_conduction_band_bottom_eV": {"300 K": [-0.11, -0.05, 0.02, 0.17], "600 K": [-0.28, -0.16, -0.03, 0.15], "900 K": [-0.47, -0.29, -0.11, 0.12]}, "conductivity_mass_in_electron_masses": {"300 K": [0.99, 1.0, 1.0, 1.2], "600 K": [1.1, 1.1, 1.1, 1.3], "900 K": [1.3, 1.3, 1.3, 1.5]}, "seebeck_mass_in_electron_masses": {"300 K": [1.9, 1.9, 2.0, 2.1], "600 K": [2.0, 2.0, 2.0, 2.0], "900 K": [2.0, 2.0, 2.0, 1.9]}, "highest_power_factor_over_relaxation_time_1e10_W_per_m_K2_s": {"300 K": 11, "600 K": 28, "900 K": 40}, "doping_at_that_power_factor_per_cm3": {"300 K": 2e+20, "600 K": 5e+20, "900 K": 7e+20}, "seebeck_coefficient_at_that_power_factor_microvolt_per_K": {"300 K": -137, "600 K": -153, "900 K": -169}, "gap_of_these_bands_eV": 4.14}, "ground_state": {"method": "r²SCAN", "program": "dft", "energy_above_hull_meV_per_atom": 0, "magnetic_order": "none"}, "notes_on_the_results": {"notes": ["The bands are r²SCAN's, corrected by a fit to HSE06's own levels at 26 k-points. Near the edges the fit misses a point that is left out of it by about 2 meV, on average.", "The bands have a gap of 4.14 eV, against a gap of 3.04 eV in r²SCAN with spin–orbit coupling.", "Within 0.3 eV of their bottom, the conduction bands have minima at Γ (one valley, shared by 3 bands).", "The sums count the calculated bands' states within 1.2 eV of the band edges, with BoltzTraP2's limit on the Fermi function's argument (fd._FD_XMAX) set to 60. For the second set, our script finds the mean squared velocity at each energy in bins of 0.005 meV, on up to eight randomly shifted k-meshes.", "BoltzTraP2 interpolated the bands from 99 k-points that symmetry leaves distinct, and misses further points near the edges by about 1 meV. The crystal's lattice planes lie up to 8.9 Å apart, so each k-point near a band edge was put on a line of 12 across the zone, at right angles to those planes. As a check, the sums were repeated with lines of half as many, with other random shifts. That changes the given tables of Seebeck coefficients and conductivities by 1% or less, with a coefficient's size taken as at least 86 μV/K and at most 500."]}, "run_times": {"this_property": ["r²SCAN+SOC single point with band energies, 3 runs (40 atoms, 3×3×3 k-mesh): from 25 s (bands at 4 k-points) to 93 s (bands at 37 k-points) on 16 vCPUs (AMD EPYC), summing to 2.5 min.", "Gaussian-process model of a hybrid's correction to the bands, 3 runs: 1 s each on 4 vCPUs, summing to 3 s.", "HSE06+SOC single point with band energies, 4 runs (40 atoms, 2×2×2 k-mesh, light settings): from 7.2 min (bands at 4 k-points) to 9.3 min (bands at 6 k-points) on 8 vCPUs (AMD EPYC), summing to 34 min.", "r²SCAN+SOC single point with band energies, 2 runs (40 atoms, 3×3×3 k-mesh, bands at 40 k-points): 4.5 to 7.3 min each on 16 vCPUs (Intel Xeon).", "BoltzTraP2, band interpolation and Boltzmann transport, 2 runs (40 atoms, 36 bands): 23 s (35 irreducible k-points) and 26 s (99 irreducible k-points) on 4 vCPUs (AMD EPYC).", "BoltzTraP2, band interpolation and search for valleys (40 atoms, 36 bands, 25 irreducible k-points): 3 s on 4 vCPUs (AMD EPYC).", "Together these used 8.5 vCPU-hours."]}}